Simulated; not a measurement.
{"formula": "CuHg3S4", "space_group": "Pmn2_1", "property": "orbital make-up of the electronic states", "method": {"name": "r²SCAN, with Löwdin's projections of the states", "program": "our DFT code", "known_error": "In our tests on 61 crystals, our DFT code and VASP agreed within 0.05 eV on a centre and 1 point on a share nine times in ten, but another choice of orbitals often changes a share by 10 to 60% of itself, and typically moves a centre by 0.1 eV, or by 0.3 for an early metal's d and 0.7 for a metal's p."}, "notes": ["Our DFT code projects the states on free atoms' orbitals, made orthogonal by Löwdin's method, and our own script averages over energy, so counts and shares are approximate.", "A shell's centre is the mean energy of the middle 80% of its filled states, over all its element's atoms, and its marks are the means around their 10% and 90% points. Its count includes its share of the bonds, so a formally empty shell has one too.", "Energies are from the Fermi level, and states are counted down to −12 eV, or −17 for Hg 5d and S 3p. A shell may have gaps between its marks, so its centre is a mean and needn't be a level. Weight in a distant band can pull a mark far out, and the centre too.", "Densities of states are of both spins, and are converged to about 5%, except beside narrow peaks and in dips. Those at the Fermi level are averaged over about 0.1 eV, so beside a steep edge they take in its tail.", "The rest of the states lies in shells that aren't named, such as most elements' outer s, or in no orbital, as between the atoms. Most metals' empty p shells aren't projected on, so their neighbours' counts and shares take in part of that weight.", "These states are calculated without spin–orbit coupling, which would split Hg 5d."], "structure": {"cell": {"a": 8.038, "b": 6.989, "c": 6.672}, "sites": [["Cu", "2a", 0, 0.1696, 0], ["Hg", "2a", 0, 0.8399, 0.4967], ["Hg", "4b", 0.2498, 0.6701, 0.9932], ["S", "2a", 0, 0.1718, 0.6605], ["S", "2a", 0, 0.8656, 0.1147], ["S", "4b", 0.2301, 0.3223, 0.1125]], "relaxed_in": "r²SCAN", "starting_structure": "a calculated one from the Alexandria database"}, "values": {"filled_shells": {"Cu 3d": {"electrons_per_atom": 9.6, "centre_eV": -2.13, "lower_mark_eV": -3.5, "upper_mark_eV": -0.5}, "Hg 5d": {"electrons_per_atom": 9.9, "centre_eV": -6.56, "lower_mark_eV": -7.0, "upper_mark_eV": -4.9}, "S 3p": {"electrons_per_atom": 5.0, "centre_eV": -2.88, "lower_mark_eV": -6.4, "upper_mark_eV": -0.6}}, "states_at_the_fermi_level_per_eV_per_atom": 0.44, "mean_states_per_eV_per_atom_in_ranges_from_the_fermi_level": {"−1.5 to 0 eV": 0.84, "−0.3 to 0 eV": 0.65, "0 to 0.3 eV": 0.33, "0 to 1.5 eV": 0.087}, "shares_at_the_fermi_level_percent": {"S 3p": 63, "Cu 3d": 27, "Hg 5d": 6, "the rest": 4}, "states_at_the_fermi_level_per_eV_per_atom_of_its_element": {"Cu 3d": 0.94, "Hg 5d": 0.069, "S 3p": 0.55}}, "ground_state": {"method": "r²SCAN", "program": "our DFT code", "energy_above_hull_meV_per_atom": 63, "magnetic_order": "none"}, "notes_on_the_results": {"notes": ["Within 1.5 eV of the Fermi level the density of states, per eV and atom and averaged over about 0.1 eV, is highest (1.09) at −1.05 eV. Unaveraged, it is under 0.002, as in a gap or a very light band, from about +0.53 to +0.98 eV."]}, "run_times": {"this_property": ["Our DFT code, r²SCAN single point with density of states (16 atoms, 150 k-points, 800-point k-mesh for the density of states): 2.7 min on 16 vCPUs (Intel Xeon)."]}}